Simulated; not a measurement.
{"formula": "Al3CrS6", "space_group": "R3", "property": "magnetic ground state among collinear orders", "method": {"name": "r²SCAN", "program": "dft", "known_error": "On insulators without a U in our tests, it told rightly whether a magnet has a net moment or is an antiferromagnet in 124 of 135, missed measured ordered moments by 0.4 μB on average, and gave an order to 9 of 22 that really have none. Its competing phases and elements may have used one too. Put on one zero, their energies agreed within 0.13 meV per atom in nine of ten, but about one magnetic run in fifty ended in another state."}, "notes": ["The moments are spins alone, and a site's is that within a sphere whose radius is about 0.4 of its atom's shortest bond.", "A label such as S2 counts that element's sites, in the structure's order.", "The nearest spins form triangles, whose three spins can't all be opposed. So a non-collinear order, which this search leaves out, may be lower."], "caution": "Some of these results are doubtful; see the notes after them.", "structure": {"cell": {"a": 6.009, "c": 16.947}, "sites": [["Al", "3a", 0, 0, 0], ["Al", "3a", 0, 0, 0.1782], ["Al", "3a", 0, 0, 0.4976], ["Cr", "3a", 0, 0, 0.8225], ["S", "9b", 0.0099, 0.3216, 0.0878], ["S", "9b", 0.0208, 0.6771, 0.5778]], "relaxed_in": "r²SCAN", "starting_structure": "a calculated one from the Alexandria database"}, "values": {"magnetic_order": "antiferromagnetic", "kind_of_order_is_decided_in_this_method": true, "net_moment_μB_per_formula_unit": 0.0, "site_moments_μB": {"Cr": [2.71, -2.71], "S2": [0.03, -0.03]}, "list_of_orders": [{"order": "the ground state's order (spins opposed in 2/3 of the Cr–Cr pairs at 6.01 Å and 2/3 at 6.63 Å)", "energy_meV_per_magnetic_atom": -9.7}, {"order": "spins opposed in 2/3 of the Cr–Cr pairs at 6.01 Å and 1/3 at 6.63 Å", "energy_meV_per_magnetic_atom": -8.9}, {"order": "spins opposed in none of the Cr–Cr pairs at 6.01 Å and all at 6.63 Å", "energy_meV_per_magnetic_atom": -1.8}, {"order": "parallel spins", "energy_meV_per_magnetic_atom": 0}]}, "ground_state": {"method": "r²SCAN", "program": "dft", "energy_above_hull_meV_per_atom": 38}, "notes_on_the_results": {"notes": ["By their coarse meshes of k-points, the list's energies can be several meV off.", "Spins are opposed in 2/3 of the Cr–Cr pairs at 6.01 Å and in 2/3 at 6.63 Å. The spins form alternating (012) layers, 4.4 Å apart. With its spins parallel, the net moment is 3.00 μB per formula unit, which counts the spin outside the spheres too.", "This is the lowest state found from five collinear starts. The list's distances and energies, per Cr, are from rougher runs with fewer k-points, on the structure relaxed from parallel spins. With the full k-points, and relaxed only where that promised a gain, this state lies 9.7 meV per Cr below parallel spins. Relaxing this order promised next to no gain, so its structure is the one to which the parallel start relaxed. The list leaves out the state without moments, which lies at +2468.", "Without a U, the gap in r²SCAN of a compound with moments on an open d shell can be several times too narrow."]}}